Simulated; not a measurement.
{"formula": "FeIr5", "space_group": "P-62m", "property": "magnetic moments under pressure", "method": {"name": "r²SCAN, from cells of slightly less and more volume with the shape and atoms relaxed, at 0 K", "program": "dft", "known_error": "In our tests of r²SCAN on three strongly magnetic metals, the net moment's fall with pressure was within 12% of the measured one in two of them, but three times too small in YFe₂, and in 29 crystals whose d ln m/d ln V was 1 or more, another meta-GGA found no magnetic order in half, and typically differed by a factor of two in the rest."}, "notes": ["The values leave out spin–orbit coupling.", "The remaining notes are on the crystal's structure and ground state.", "r²SCAN puts the magnetic metals Cr, Fe and Co too low in energy beside many of their compounds, so one that has been made can seem unstable, most of all where that element is among its competing phases.", "r²SCAN can give a metal moments that are too large, or that the real one lacks, and can choose the wrong order."], "caution": "The crystal's structure or ground state is in some doubt; see the notes after the results.", "structure": {"cell": {"a": 4.71, "c": 4.357}, "sites": [["Fe", "1a", 0, 0, 0], ["Ir", "2c", "1/3", "2/3", 0], ["Ir", "3g", 0.3333, 0, 0.5]], "relaxed_in": "r²SCAN", "starting_structure": "a calculated one from the Alexandria database"}, "values": {"log_moment_slope_with_log_volume": 0.75, "hydrostatic_bulk_modulus_GPa": 325}, "ground_state": {"method": "r²SCAN", "program": "dft", "energy_above_hull_meV_per_atom": 69, "magnetic_order": "antiferromagnetic"}, "notes_on_the_results": {"notes": ["With 2% less and more volume (steps of 0.02 in ln V), and the shape and atoms relaxed, in the same magnetic order, the pressure changes by +6.82 and −6.17 GPa, which is a bulk modulus of 325 GPa. Each 1% of volume changes a by 0.35% and c by 0.31%.", "The integral of the spin density's size, which is 0.63 μB per atom, changes by −1.57% when squeezed and by +1.44% when stretched, so d ln m/d ln V is 0.75.", "The remaining notes are on the crystal's structure and ground state.", "Another structure of this formula, one from Alexandria in space group Cmmm, lies 47 meV per atom below the crystal."]}, "run_times": {"this_property": ["r²SCAN relaxation in a fixed cell, 5 runs (12 atoms, 726 k-points, spin-polarised, 3 steps): 23 to 83 s each on 16 vCPUs, summing to 3.5 min."]}}